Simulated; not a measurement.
{"formula": "Ti4C3", "space_group": "C2/m", "property": "orbital make-up of the electronic states", "method": {"name": "r²SCAN, with Löwdin's projections of the states", "program": "our DFT code", "known_error": "In our tests on 61 crystals, our DFT code and VASP agreed within 0.05 eV on a centre and 1 point on a share nine times in ten, but another choice of orbitals often changes a share by 10 to 60% of itself, and typically moves a centre by 0.1 eV, or by 0.3 for an early metal's d and 0.7 for a metal's p."}, "notes": ["Our DFT code projects the states on free atoms' orbitals, made orthogonal by Löwdin's method, and our own script averages over energy, so counts and shares are approximate.", "A shell's centre is the mean energy of the middle 80% of its filled states, over all its element's atoms, and its marks are the means around their 10% and 90% points. Its count includes its share of the bonds, so a formally empty shell has one too.", "Energies are from the Fermi level, and states are counted down to −17 eV. A shell may have gaps between its marks, so its centre is a mean and needn't be a level. Weight in a distant band can pull a mark far out, and the centre too.", "Densities of states are of both spins, and are converged to about 5%, except beside narrow peaks and in dips. Those at the Fermi level are averaged over about 0.1 eV, so beside a steep edge they take in its tail.", "The rest of the states lies in shells that aren't named, such as most elements' outer s, or in no orbital, as between the atoms. Most metals' empty p shells aren't projected on, so their neighbours' counts and shares take in part of that weight."], "structure": {"cell": {"a": 11.187, "b": 3.093, "c": 5.251, "beta": 117.33}, "sites": [["Ti", "4i", 0.1315, 0, 0.4591], ["Ti", "4i", 0.3713, 0, 0.0248], ["C", "2a", 0, 0, 0], ["C", "4i", 0.2628, 0, 0.2671]], "relaxed_in": "r²SCAN", "starting_structure": "a calculated one from the Alexandria database"}, "values": {"filled_shells": {"Ti 3d": {"electrons_per_atom": 2.8, "centre_eV": -2.57, "lower_mark_eV": null, "upper_mark_eV": -0.5}, "C 2p": {"electrons_per_atom": 3.4, "centre_eV": -3.41, "lower_mark_eV": -5.0, "upper_mark_eV": -1.9}}, "states_at_the_fermi_level_per_eV_per_atom": 0.37, "mean_states_per_eV_per_atom_in_ranges_from_the_fermi_level": {"−1.5 to 0 eV": 0.39, "−0.3 to 0 eV": 0.27, "0 to 0.3 eV": 0.54, "0 to 1.5 eV": 0.45}, "shares_at_the_fermi_level_percent": {"Ti 3d": 83, "C 2p": 11, "the rest": 6}, "states_at_the_fermi_level_per_eV_per_atom_of_its_element": {"Ti 3d": 0.53, "C 2p": 0.099}}, "ground_state": {"method": "r²SCAN", "program": "our DFT code", "energy_above_hull_meV_per_atom": 116, "magnetic_order": "none"}, "notes_on_the_results": {"notes": ["Part of Ti 3d lies far down, among the s bands, which pull its lower mark down to −7.2 eV, so that isn't given as a value.", "Within 1.5 eV of the Fermi level the density of states, per eV and atom and averaged over about 0.1 eV, is highest (0.88) at −0.85 eV. It stays above half of that from −1.03 to −0.48 eV. Within 1.5 eV of the Fermi level it is lowest (0.077) at −1.30 eV."]}, "run_times": {"this_property": ["Our DFT code, r²SCAN single point with density of states (7 atoms, 1,152 k-points, 6,776-point k-mesh for the density of states): 30 s on 16 vCPUs (AMD EPYC)."]}}